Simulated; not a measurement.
{"formula": "HgCdSe2", "space_group": "Pmn2_1", "property": "Seebeck coefficient against doping and temperature", "of": {"carriers": "holes"}, "method": {"name": "Boltzmann equation at a constant relaxation time, on HSE06's bands with spin–orbit coupling, as our own script fitted them to its levels and r²SCAN's", "program": "The DFT code and BoltzTraP2 26.3.1", "known_error": "In our tests on five undoped semimetals at 300 K, it had the wrong sign in two, and missed the measured coefficients by 8 to 79 μV/K, while it gave another, Fe₂VAl, a false gap of about 1 eV. In later tests with the DFT code on ScAs and WSi₂, whose bands overlap by over 1 eV, it had the right signs, and missed their small coefficients by up to 7 μV/K. In our tests on 16 doped crystals with gaps under 1 eV in r²SCAN, it missed 66 measured coefficients by 20 μV/K in the median, and nine in ten by under 70."}, "notes": ["BoltzTraP2 interpolated the bands from 122 k-points that symmetry leaves distinct, and misses further points near the edges by about 1 meV.", "The undoped values hang on the gap, and the coefficient above all on the assumption that electrons and holes have the same relaxation time. At 300 and 600 K they hold only for a perfect crystal, since a real one's defects can outnumber so few carriers. At 300 K the coefficient can be tens of μV/K off, since the sums count no state over 18 kT from the Fermi level.", "Each mass is that of one parabolic band with as many holes and the same conductivity or Seebeck coefficient. Those are of the holes alone, and count the undoped crystal's own among them.", "The values without an axis are for grains of all orientations side by side.", "While one sign of carrier conducts, the coefficient depends on how the relaxation time changes with energy, and not on its length. The second set of values has scattering in proportion to the density of states, which in doped crystals missed measurements by more, nearly always falling short, and sometimes had the wrong sign.", "Doping only moves the Fermi level in the static crystal's bands, which is crude at 10²¹ per cm³. Phonon drag and polarons are left out, and whether the crystal can be so doped or so heated isn't calculated.", "The remaining notes are on the crystal's structure and ground state.", "The ground state's two gaps alone don't show whether spin–orbit coupling has inverted the bands."], "caution": "Some of these results are doubtful; see the notes after them.", "structure": {"cell": {"a": 4.334, "b": 7.478, "c": 7.086}, "sites": [["Hg", "2a", 0, 0.085, 0], ["Cd", "2a", 0, 0.4171, 0.4987], ["Se", "2a", 0, 0.0841, 0.6236], ["Se", "2a", 0, 0.4206, 0.1254]], "relaxed_in": "r²SCAN+rVV10", "starting_structure": "a calculated one from the Alexandria database"}, "values": {"net_doping_per_cm3": [1e+18, 1e+19, 1e+20, 1e+21], "seebeck_coefficient_microvolt_per_K": {"300 K": [453, 268, 123, 40], "600 K": [559, 383, 202, 78], "900 K": [-34, 426, 260, 112]}, "seebeck_coefficient_with_scattering_by_density_of_states_microvolt_per_K": {"300 K": [336, 159, 71, 10], "600 K": [1, 279, 130, 29], "900 K": [-357, -133, 168, 51]}, "seebeck_coefficient_by_axis_microvolt_per_K": {"a": {"300 K": [430, 247, 116, 40], "600 K": [549, 371, 196, 79], "900 K": [-9, 422, 257, 114]}, "b": {"300 K": [457, 271, 123, 34], "600 K": [558, 382, 200, 69], "900 K": [-48, 419, 253, 102]}, "c": {"300 K": [495, 303, 133, 44], "600 K": [575, 401, 212, 84], "900 K": [-47, 437, 270, 118]}}, "conductivity_over_relaxation_time_1e18_per_ohm_m_s": {"300 K": [0.039, 0.37, 3.2, 26], "600 K": [0.033, 0.32, 3.0, 26], "900 K": [0.091, 0.3, 2.9, 25]}, "conductivity_over_relaxation_time_by_axis_1e18_per_ohm_m_s": {"a": {"300 K": [0.054, 0.49, 3.7, 29], "600 K": [0.039, 0.38, 3.4, 28], "900 K": [0.099, 0.34, 3.2, 28]}, "b": {"300 K": [0.036, 0.34, 3.0, 23], "600 K": [0.03, 0.29, 2.8, 22], "900 K": [0.086, 0.27, 2.6, 21]}, "c": {"300 K": [0.027, 0.27, 2.9, 26], "600 K": [0.029, 0.28, 2.8, 26], "900 K": [0.09, 0.28, 2.8, 26]}}, "undoped_seebeck_coefficient_microvolt_per_K": {"300 K": -795, "600 K": -405, "900 K": -271}, "undoped_seebeck_coefficient_with_scattering_by_density_of_states_microvolt_per_K": {"300 K": -926, "600 K": -447, "900 K": -288}, "undoped_seebeck_coefficient_by_axis_microvolt_per_K": {"a": {"300 K": -737, "600 K": -389, "900 K": -261}, "b": {"300 K": -803, "600 K": -408, "900 K": -276}, "c": {"300 K": -852, "600 K": -418, "900 K": -278}}, "undoped_conductivity_over_relaxation_time_1e18_per_ohm_m_s": {"300 K": 2e-05, "600 K": 0.014, "900 K": 0.16}, "undoped_conductivity_over_relaxation_time_by_axis_1e18_per_ohm_m_s": {"a": {"300 K": 2.2e-05, "600 K": 0.015, "900 K": 0.16}, "b": {"300 K": 1.9e-05, "600 K": 0.013, "900 K": 0.15}, "c": {"300 K": 1.9e-05, "600 K": 0.014, "900 K": 0.16}}, "undoped_carriers_of_each_sign_per_cm3": {"300 K": 43000000000000.0, "600 K": 3.5e+16, "900 K": 4.5e+17}, "fermi_level_below_the_valence_band_top_eV": {"300 K": [-0.07, 0.0, 0.09, 0.32], "600 K": [-0.2, -0.08, 0.06, 0.31], "900 K": [-0.36, -0.19, 0.0, 0.29]}, "conductivity_mass_in_electron_masses": {"300 K": [0.72, 0.77, 0.89, 1.1], "600 K": [0.88, 0.89, 0.93, 1.1], "900 K": [0.96, 0.96, 0.99, 1.1]}, "seebeck_mass_in_electron_masses": {"300 K": [0.73, 0.79, 1.0, 1.3], "600 K": [0.97, 0.98, 1.1, 1.4], "900 K": [1.1, 1.1, 1.1, 1.4]}, "highest_power_factor_over_relaxation_time_1e10_W_per_m_K2_s": {"300 K": 4.8, "600 K": 16, "900 K": 31}, "doping_at_that_power_factor_per_cm3": {"300 K": 1e+20, "600 K": 1e+21, "900 K": 1e+21}, "seebeck_coefficient_at_that_power_factor_microvolt_per_K": {"300 K": 113, "600 K": 78, "900 K": 112}, "with_a_coefficient_of_at_least_100_microvolt_per_K": {"highest_power_factor_over_relaxation_time_1e10_W_per_m_K2_s": {"600 K": 15}, "doping_at_that_power_factor_per_cm3": {"600 K": 5e+20}, "seebeck_coefficient_at_that_power_factor_microvolt_per_K": {"600 K": 101}}, "gap_of_these_bands_eV": 0.56}, "ground_state": {"method": "r²SCAN+rVV10", "program": "dft", "energy_above_hull_meV_per_atom": 18, "magnetic_order": "none"}, "notes_on_the_results": {"notes": ["The bands are r²SCAN's, corrected by a fit to HSE06's own levels at 39 k-points. Near the edges the fit misses a point that is left out of it by about 5 meV, on average.", "The bands have a gap of 0.56 eV, against a gap of 0.11 eV in r²SCAN with spin–orbit coupling. HSE06 was made self-consistent on a thin k-mesh, which can widen a narrow gap by about 0.05 eV.", "Within 0.3 eV of their top, the valence bands have maxima at Γ (one valley) and at Γ (one valley, in one spin–orbit branch, 0.06 eV lower). Where the coupling parts the spins, a valley that is named for a point may lie beside it.", "The undoped crystal's own electrons and holes change the coefficient by 10 μV/K or more up to 10¹⁸ per cm³ at 600 K and up to 10¹⁹ at 900 K, and the second set's often at heavier doping and lower temperature too. Those values, of which some even have their sign reversed, hang on the gap, and on giving electrons and holes the same relaxation time.", "The highest power factor is sought among the dopings of 10¹⁷ to 10²¹ per cm³ that give the coefficient the carriers' own sign, and leave the Fermi level within 0.5 eV of the gap. At 600 and 900 K it is still rising at one of those limits. At 600 K its coefficient is under 100 μV/K in size, so the carriers' own conduction of heat would leave a poor thermoelectric.", "The remaining notes are on the crystal's structure and ground state.", "In r²SCAN+rVV10, a gap as narrow as this crystal's is often half the real one, or less."]}, "run_times": {"this_property": ["r²SCAN single point, 2 runs (8 atoms): 14 s (54 k-points) and 26 s (168 k-points) on 4 vCPUs (AMD EPYC).", "r²SCAN single point with band energies (8 atoms, 90 k-points, bands at 120 k-points): 16 s on 16 vCPUs (AMD EPYC).", "r²SCAN single point with band energies (8 atoms, 90 k-points, bands at 4 k-points): 16 s on 4 vCPUs (AMD EPYC).", "r²SCAN+SOC single point with band energies, 7 runs (8 atoms, 90 k-points): from 14 s (bands at 21 k-points) to 34 s (bands at 52 k-points) on 16 vCPUs (AMD EPYC), summing to 2.5 min.", "Gaussian-process model of a hybrid's correction to the bands, 3 runs: 1 to 2 s each on 4 vCPUs (AMD EPYC), summing to 4 s.", "HSE06+SOC single point with band energies, 2 runs (8 atoms, 16 k-points, light settings): 2.8 min (bands at 12 k-points) and 3.0 min (bands at 18 k-points) on 16 vCPUs (AMD EPYC).", "BoltzTraP2, band interpolation and Boltzmann transport (8 atoms, 14 bands, 122 irreducible k-points): 8 s on 4 vCPUs (AMD EPYC).", "BoltzTraP2, band interpolation and search for valleys (8 atoms, 14 bands, 122 irreducible k-points): 7 s on 4 vCPUs (AMD EPYC).", "Together these used 2.4 vCPU-hours."]}}